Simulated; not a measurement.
{"formula": "Pd(IO3)2", "space_group": "Pbca", "property": "relaxed structure and ground state", "method": {"name": "r²SCAN", "program": "VASP 6.6.1", "in_general": "The crystal is relaxed with density functional theory in VASP, a plane-wave PAW code, using r²SCAN, a meta-GGA functional, with spin. DFT starts from a learned potential's guess (PET-MAD or PET-OMat) where that lies near the starting structure, and from the starting structure too where the guess goes far. A few collinear magnetic orders are tried wherever a moment survives, and the relaxation keeps the starting symmetry unless such an order lowers it. All this is at 0 K, for perfectly ordered crystals, without zero-point energy, spin–orbit coupling, a Hubbard U or long-range dispersion forces. VASP gives the energies, forces and stresses, and our own optimiser moves the atoms and the cell, with the stress corrected for the finite cutoff."}, "values": {"volume_Å3_per_atom": 15.24, "density_g_per_cm3": 5.52, "formation_energy_eV_per_atom": -0.333, "cohesive_energy_eV_per_atom": 2.94, "band_gap_eV": 1.43, "least_direct_gap_eV": 1.55, "magnetic_order": "none"}, "structure": {"cell": {"a": 6.052, "b": 6.135, "c": 14.772}, "sites": [["Pd", "4a", 0, 0, 0], ["I", "8c", 0.0477, 0.084, 0.3506], ["O", "8c", 0.1034, 0.6771, 0.6062], ["O", "8c", 0.1896, 0.0044, 0.454], ["O", "8c", 0.2362, 0.7203, 0.2883]], "relaxed_in": "r²SCAN", "starting_structure": "a measured one from the Crystallography Open Database", "before_relaxation": {"space_group": "Pbca", "cell": {"a": 5.839, "b": 6.037, "c": 15.071}, "sites": [["Pd", "4a", 0, 0, 0], ["I", "8c", 0.0369, 0.0905, 0.3486], ["O", "8c", 0.1213, 0.6716, 0.6045], ["O", "8c", 0.1838, 0.0044, 0.448], ["O", "8c", 0.2449, 0.7341, 0.2859]]}}, "measured": ["Measured at an unlisted temperature: a = 5.839 Å, b = 6.037 Å and c = 15.071 Å (Sun et al., Inorganic Chemistry, 2010; COD 4316838). The relaxed volume is 3.2% larger. In the measured cell, the relaxed fractional coordinates put every atom within 0.12 Å of its measured place."], "notes_on_the_results": {"notes": ["Relaxed Pd(IO₃)₂: space group Pbca, 36 atoms in the primitive cell, 15.24 Å³ per atom, 5.52 g/cm³", "Neighbours: Pd has 4 O (2 at 2.00 and 2 at 2.01 Å) [PdO₄ square]. I has 3 O (1 at 1.80, 1 at 1.82 and 1 at 1.84 Å) [IO₃ trigonal pyramid]. O1 has 1 I at 1.84 Å and 1 Pd at 2.01 Å (I–O–Pd 123°). O2 has 1 I at 1.82 Å and 1 Pd at 2.00 Å (I–O–Pd 137°). O3 has 1 I at 1.80 Å.", "The strongest bonds, judged by their lengths, form layers, and the shortest contact between those is I–O at 2.80 Å.", "Formation energy: −0.333 eV per atom, from fcc Pd (space group Fm-3m, ferromagnetic in r²SCAN, unlike the real metal; the moments lower it by about 10 meV per atom), solid I₂ (space group Cmce) and O₂ molecules.", "Magnetism: no moments survive from a start with parallel spins.", "Band gap (r²SCAN): 1.43 eV, indirect, from the zone-boundary point k = (0.5, 0.5, 0.5) to a point near k = (0, 0.21, 0). The least direct gap is 1.55 eV, at a point near k = (0, 0.16, 0). Here k is in the reciprocal axes of the conventional cell."]}, "run_times": {"this_calculation": ["The learned potential PET-MAD, first guess at the structure, which DFT may not use (36 atoms): 17 s on 4 vCPUs (Intel Xeon).", "VASP, r²SCAN single point (36 atoms, 12 k-points, spin-polarised, light settings): 10 min on 4 vCPUs (AMD EPYC).", "The learned potential PET-OMat, finite-difference Hessian to precondition DFT's relaxation, 2 runs (36 atoms): 11 s each on 4 vCPUs.", "VASP, r²SCAN relaxation, 2 runs (36 atoms): 14 min (12 k-points, 5 steps) and 26 min (36 k-points, 3 steps) on 16 vCPUs.", "VASP, r²SCAN single point with band energies (36 atoms, 18 k-points, bands at 67 k-points): 28 min on 16 vCPUs (AMD EPYC).", "Together these used 19 vCPU-hours."]}}